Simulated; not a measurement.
{"formula": "Li2CaGeO4", "space_group": "I-42m", "property": "surface energy and band edges", "of": {"face": "(0 0 1)", "termination": "half a plane of Li, with 2 O at 0.66 Å beneath it as cut"}, "method": {"name": "r²SCAN on a slab, with HSE06 for the band edges that are marked so", "program": "dft", "known_error": "In our tests on ten faces, ionisation energies were on average 0.4 eV off in HSE06 and 0.8 in r²SCAN, and up to 1.1 and 1.7 too low (MgO), and seven faces' affinities 0.3 and 0.4 eV off on average, and up to 0.9 and 1.2; the surface energy is untested."}, "notes": ["The band edges are the crystal's own, and leave out the face's states in the gap.", "The cut leaves half of one plane on each side, and a face that ends in a whole plane can have very different values.", "The cut breaks 15.2 Ca–O (2.73 Å) and 15.2 Li–O (1.96 Å) bonds per nm², for the two new faces together.", "The slab is bare and stoichiometric. A learned potential (PET-OMat) chose its cut and starting positions, from which r²SCAN relaxed it, with its middle held. A reconstruction may have been missed.", "The remaining notes are on the crystal's structure and ground state.", "The gap in r²SCAN is typically 20 to 30% too narrow, by our tests."], "caution": "Some of these results are doubtful; see the notes after them.", "structure": {"cell": {"a": 5.124, "c": 6.583}, "sites": [["Li", "4d", 0, 0.5, 0.25], ["Ca", "2a", 0, 0, 0], ["Ge", "2b", 0, 0, 0.5], ["O", "8i", 0.2019, 0.2019, 0.3508]], "relaxed_in": "r²SCAN", "starting_structure": "a measured one from the Crystallography Open Database", "slab": {"atoms": 48, "thickness_A": 19.8, "surface_cell": {"a": 5.12, "b": 5.12, "gamma": 90.0}}}, "values": {"surface_energy_J_per_m2": 0.94, "ionisation_energy_eV": 5.34, "electron_affinity_eV": 0.26, "ionisation_energy_hse06_eV": 6.15, "electron_affinity_hse06_eV": -0.02, "gap_at_face_eV": 4.42, "empty_surface_states_below_conduction_bottom_eV": 0.66, "tensile_surface_stress_averaged_over_directions_N_per_m": 1.1, "outer_atoms_move_out_from_slab_middle_A": {"Li": 0.05}}, "ground_state": {"method": "r²SCAN", "program": "dft", "energy_above_hull_meV_per_atom": 0, "magnetic_order": "none"}, "notes_on_the_results": {"notes": ["The lowest of the face's empty states lies only 0.92 eV under the vacuum level, and so may reach well outside the face."]}, "run_times": {"this_property": ["The learned potential PET-OMat, first guess at the structure, which DFT may not use (8 atoms): 9 s on 4 vCPUs (Intel Xeon).", "The learned potential PET-OMat, screening and relaxations of candidate slabs, 3 runs (at most 128 atoms): from 63 s (1 face) to 12 min (13 faces) on 16 vCPUs, summing to 14 min.", "r²SCAN relaxation in a fixed cell, 2 runs (16 k-points, cell with vacuum): 28 s (32 atoms, 5 steps) and 92 s (48 atoms, 4 steps) on 4 vCPUs.", "r²SCAN relaxation in a fixed cell (48 atoms, 8 k-points, cell with vacuum, 7 steps): 53 s on 16 vCPUs (AMD EPYC).", "r²SCAN single point, 6 runs: from 4 s (8 atoms, 128 k-points) to 69 s (48 atoms, 12 k-points, cell with vacuum) on 4 vCPUs, summing to 2.6 min.", "r²SCAN single point with band energies, 3 runs (cell with vacuum): from 34 s (48 atoms, 16 k-points, bands at 28 k-points) to 94 s (80 atoms, 12 k-points, bands at 22 k-points) on 16 vCPUs (AMD EPYC), summing to 2.7 min.", "r²SCAN single point with band energies (8 atoms, 75 k-points, bands at 1 k-point): 4 s on 4 vCPUs (Intel Xeon).", "HSE06 single point with band energies (8 atoms, 75 k-points, bands at 3 k-points): 9 s on 16 vCPUs (AMD EPYC).", "r²SCAN single point, 4 runs (cell with vacuum): from 18 s (32 atoms, 9 k-points) to 43 s (40 atoms, 16 k-points) on 4 vCPUs, summing to 2.0 min.", "r²SCAN single point, 2 runs (cell with vacuum): 19 s (56 atoms, 16 k-points) and 29 s (80 atoms, 12 k-points) on 16 vCPUs (AMD EPYC).", "HSE06 single point, 3 runs (cell with vacuum): from 23 s (32 atoms, 9 k-points) to 60 s (48 atoms, 6 k-points) on 16 vCPUs (AMD EPYC), summing to 2.0 min.", "r²SCAN relaxation in a fixed cell, 3 runs (cell with vacuum): from 19 s (40 atoms, 12 k-points, 5 steps) to 39 s (80 atoms, 8 k-points, 7 steps) on 16 vCPUs (AMD EPYC), summing to 78 s.", "r²SCAN single point with band energies (8 atoms, 5×5×5 k-mesh, bands at 1 k-point): 4 s on 4 vCPUs (Intel Xeon 6975P-C).", "Together these used 6.2 vCPU-hours.", "These runs were for 3 cuts of its faces together."]}}